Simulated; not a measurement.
{"formula": "AlAs", "space_group": "F-43m", "property": "relaxed structure and ground state", "method": {"name": "SCAN", "program": "VASP 6.6.1", "in_general": "The crystal is relaxed with density functional theory in VASP, a plane-wave PAW code, using SCAN, a meta-GGA functional, with spin. DFT starts from a learned potential's guess (PET-MAD or PET-OMat) where that lies near the starting structure, and from the starting structure too where the guess goes far. A few collinear magnetic orders are tried wherever a moment survives, and the relaxation keeps the starting symmetry unless such an order lowers it. All this is at 0 K, for perfectly ordered crystals, without zero-point energy, spin–orbit coupling, a Hubbard U or long-range dispersion forces. VASP gives the energies, forces and stresses, and our own optimiser moves the atoms and the cell, with the stress corrected for the finite cutoff."}, "values": {"volume_Å3_per_atom": 22.79, "density_g_per_cm3": 3.71, "formation_energy_eV_per_atom": -0.606, "band_gap_eV": 1.75, "least_direct_gap_eV": 2.51, "magnetic_order": "none"}, "structure": {"cell": {"a": 5.67}, "sites": [["Al", "4a", 0, 0, 0], ["As", "4c", 0.25, 0.25, 0.25]], "relaxed_in": "SCAN", "starting_structure": "a measured one from the Crystallography Open Database", "before_relaxation": {"space_group": "F-43m", "cell": {"a": 5.661}, "sites": [["Al", "4a", 0, 0, 0], ["As", "4c", 0.25, 0.25, 0.25]]}}, "measured": ["Measured at an unlisted temperature: a = 5.661 Å (Leszczynski et al., Crystal Research and Technology 27, 97, 1992; COD 1540257). The relaxed volume is 0.5% larger."], "notes_on_the_results": {"notes": ["Relaxed AlAs: space group F-43m, 2 atoms in the primitive cell, 22.79 Å³ per atom, 3.71 g/cm³", "Neighbours: Al has 4 As at 2.46 Å [AlAs₄ tetrahedron]. As has 4 Al at 2.46 Å.", "Formation energy: −0.606 eV per atom, from fcc Al (space group Fm-3m) and grey As (space group R-3m).", "Magnetism: no moments survive from a start with parallel spins.", "Band gap (SCAN): 1.75 eV, indirect, from Γ to X. The least direct gap is 2.51 eV, at Γ."]}, "run_times": {"this_calculation": ["VASP, SCAN single point, 2 runs (2 atoms): 15 s (432 k-points) and 17 s (5×5×5 k-mesh, spin-polarised, light settings) on 4 vCPUs (Intel Xeon).", "The learned potential PET-OMat, finite-difference Hessian to precondition DFT's relaxation (2 atoms): 10 s on 4 vCPUs (AMD EPYC).", "VASP, SCAN relaxation (2 atoms, 5×5×5 k-mesh, 3 steps): 31 s on 4 vCPUs (Intel Xeon).", "VASP, SCAN single point with band energies (2 atoms, 6×6×6 k-mesh, bands at 85 k-points): 75 s on 4 vCPUs (Intel Xeon).", "Together these used 9.9 vCPU-minutes."]}}